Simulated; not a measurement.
{"title": "Dissociative adsorption, on bare GaN(10-10): SiH₃(NiPr₂) dissociates at its bond to NiPr₂", "sort": "dissociative adsorption", "process": "Steps of this sort occur in chemical vapour and atomic layer deposition. These molecules and this surface are one of many combinations that were calculated for comparison, and need not be a working process.", "equation": "SiH₃(NiPr₂) → SiH₃* + NiPr₂*", "notation": "A star marks what is bound to the surface. NiPr₂ is diisopropylamido.", "surface": "bare GaN(10-10)", "molecules": ["SiH₃(NiPr₂), (diisopropylamino)silane (DIPAS)"], "series": [{"series": "on several surfaces: SiH₃(NiPr₂) dissociates at its bond to NiPr₂", "what_changes": "the surface", "here": "bare GaN(10-10)"}], "method": {"slab": "The slab was cut from the bulk crystal, with 4 bilayers and a bare, relaxed back. The lowest 2 are held. The cell has r²SCAN+rVV10's own lattice constants. For this record DFT relaxed all but the 48 held atoms of the slab's 96 (Ga₄₈N₄₈), in a periodic cell of 10.85 by 10.35 Å at 118° (0.99 nm²) that is 27.5 Å high. Any DFT that went into making the slab beforehand, as for its lattice constants, was done in our DFT code, another plane-wave PAW code.", "dft": "Plane-wave PAW DFT in VASP 6.6.1, with a cutoff of 500 eV, the Γ point alone, Gaussian smearing of 0.01 eV and a dipole correction. Each gas is one molecule in a box, at the same cutoff. The PAW datasets are VASP's C_GW_new, Ga_d, H_GW, N_GW_new and Si, whose projectors are applied in real space on slabs. Structures were converged on r²SCAN+rVV10's own forces, to 0.03 eV/Å unless a doubt says otherwise, by our optimiser, in which a learned potential only chooses the next point. Each energy is then a single point from a fresh start, with its total moment held at a whole number. Where a closed shell on a slab had orbitals that polarise easily, or a narrow gap, a start with opposed moments was tried too, and a triplet if that won, if the gap was narrow or, in r²SCAN+rVV10, if one atom had filled and empty levels close together. A molecule with a small gap was tried at other total moments. Other methods began from r²SCAN+rVV10's moments, and on a slab kept an open shell's total. The lowest state is given, and that search can miss a lower one. The values in HSE06-D3(BJ), rev-vdW-DF2 and RPBE are such single points on r²SCAN+rVV10's structures, and not those methods' own minima or saddles. RPBE has no dispersion term, so can put a state that dispersion binds, as it does a large adsorbed molecule, far too high. Short launches in RPBE start each run, seed its spins, and print the charges of r²SCAN+rVV10's orbitals, which they then hold still. Their energies and forces, of which VASP can warn, aren't used.", "search": "Paths were searched with the potential PET-MAD (PET-MAD-S 1.6, learned from r²SCAN without spin), with D3(BJ) added. From 4 choices of reacting atoms it relaxed 240 poses with the bonds half made, tried to climb from 43 of them to saddles, and drove the bonds from 30 other starts, and found 5 paths, repeats included. The choices were of these sorts: with the molecule's Si brought to an N atom bonded to three Ga, and its N to a Ga atom bonded to three N, across the bond between those; with the molecule's Si brought to an N atom bonded to three Ga, and its N to a Ga atom bonded to three N; with the molecule's Si brought to an N atom bonded to four Ga, and its N to a Ga atom bonded to three N, across the bond between those. A second learned potential made 115 further searches for saddles and relaxed 200 poses of the adsorbed gas. 2 of the lowest paths were then tried in DFT. A path, or another reaction altogether, may exist."}, "known_errors": ["This sort of step missed our check against measurements. Against 2 measured activation energies of water's and methanol's sticking on Si(001), with zero-point terms added, r²SCAN+rVV10 was off by 0.45 eV on average (123% of their mean size), and too low in each. On the same structures the error was 0.27 eV (74%) in HSE06-D3(BJ), 0.33 eV (92%) in rev-vdW-DF2, 0.15 eV (40%) in RPBE. An apparent activation energy of sticking is only a rough measure of the saddle's energy from the gas. No precursor was checked. These checks, and any counts of repeated searches, are from calculations in our DFT code, another code. On our DFT code's structures for 81 cases, VASP's barriers and energies differed from that code's by a mean 0.016 eV in r²SCAN+rVV10 (1.4% of their mean size), by 0.009 eV or less in HSE06-D3(BJ) and RPBE (under 1%), and by 0.031 eV in rev-vdW-DF2 (3%). In the 38 quickest of 64 cases that were repeated whole, r²SCAN+rVV10's values differed by a median 0.013 eV (1%). But three of those searches ended with another path or site, and had values up to fourfold, or 1.5 eV, apart.", "In 97 random steps of this kind, searched with one potential, a second search with twice the tries found a path more than 0.1 eV lower, or one with no barrier, in 16, where barriers averaged 0.9 eV. Three slower ones hadn't ended, and neither search can find a mechanism that wasn't among its routes.", "In our DFT code, a finer k-mesh moved barriers and reaction energies by under 0.01 eV on average (under 1%), and by 0.17 eV at most.", "Energies are electronic ones, extrapolated to no smearing, with no zero-point, thermal or entropy terms and no spin–orbit coupling. They hold for this slab and coverage, and the slab's size wasn't varied for this case."], "doubts": ["Some of these results are doubtful; see the notes after them."], "reacting_bonds": {"where_the_product's_search_began": "with the molecule's Si brought to an N atom bonded to three Ga, and its N to a Ga atom bonded to three N, across the bond between those", "bonds_to_form": ["Si97–N93", "N104–Ga87"], "bonds_to_break": ["Si97–N104"], "bonds_free_to_break_or_stay": ["N93–Ga87"]}, "outcome": "No path for this step was found, so the barrier is unknown. One search ended thus: “The path has a hump, at which no saddle was found.” The product is the lowest that a separate search with the potential found, relaxed by DFT.", "values": [{"quantity": "barrier", "definition": "No path was found.", "eV": null}, {"quantity": "adsorption energy", "definition": "The energy of the adsorbed complex less that of the reactants apart. It's negative where the gas binds, before it reacts. Only places near the reacting sites were searched.", "eV": {"r²SCAN+rVV10": -1.43, "HSE06-D3(BJ)": -1.54, "rev-vdW-DF2": -1.17, "RPBE": 0.59}, "agreement": "The slab's 3 methods with dispersion agree on the sign, and span 0.37 eV, or 26% of r²SCAN+rVV10's value. RPBE, without dispersion, has the opposite sign to r²SCAN+rVV10."}, {"quantity": "reaction energy, with further reactions", "definition": "The energy of the surface after the step less that of the reactants apart. It's negative where the step releases energy. It isn't that of the equation as written, since other bonds have changed too (in the surface after the step, Ga88–H99 formed, and Si97–H99 parted).", "eV": null, "withheld_because": ["The surface after the step isn't the equation's product, since Si97–N104 formed again as it relaxed."]}], "notes": ["HSE06-D3(BJ)'s exact exchange is on VASP's coarser grid (PRECFOCK = Fast). "], "states": {"about": "All of these are r²SCAN+rVV10's, unless a key names another method. An atom's number is its place in the cell, and a bonded neighbour is any atom within about 1.3 times the sum of the covalent radii, which at a saddle can be a mere contact. Energies count from the surface before the step, with any arriving gas far away. Stiff vibrations are the harmonic ones above 1300 cm⁻¹, of the atoms around the reacting bonds alone. A slab's gap and edges are those of the whole thin slab at its k-points, surface states and underside included, so they aren't the material's own. Where a molecule has no bound empty level, its LUMO is a state of its box. The dipole is the whole cell's, and is positive where its positive end is on top. Bader's charges are from VASP's smooth valence density, in basins that critic2 found, and in tests lay up to 0.23 e from those of our DFT code (about 6% of Si's, and 10% of H's). ", "in_order": [{"state": "the surface before the step", "is": "a minimum", "lengths_Å": {"N93–Ga87": 1.81}, "bonded_neighbours_Å": {"Ga87": "N93 1.81, N83 1.90, N81 1.90", "N93": "Ga87 1.81, Ga76 1.89, Ga78 1.89"}, "bader_charges_e": {"Ga87": 1.5, "N93": -1.53}, "gap_eV": {"r²SCAN+rVV10": 1.91, "HSE06-D3(BJ)": 2.82}, "band_edges_from_the_vacuum_eV": {"r²SCAN+rVV10": {"highest_filled": -5.87, "lowest_empty": -3.95}, "HSE06-D3(BJ)": {"highest_filled": -6.3, "lowest_empty": -3.49}}, "dipole_e_Å": -0.01}, {"state": "the arriving gas", "is": "a molecule of SiC₆H₁₇N", "lengths_Å": {"Si97–N104": 1.72}, "stiff_vibrations_per_cm": [1367, 1401, 2144, 2209, 2221, 2992, 3025], "bonded_neighbours_Å": {"Si97": "H99 1.48, H100 1.48, H98 1.49, N104 1.72", "N104": "C102 1.47, C105 1.47, Si97 1.72"}, "bader_charges_e": {"Si97": 2.74, "N104": -1.56}, "homo_lumo_gap_eV": {"r²SCAN+rVV10": 4.94, "HSE06-D3(BJ)": 5.33}}, {"state": "the adsorbed complex", "is": "a minimum off the path, the lowest that was found with the gas whole, which may lie at another site", "energy_eV": -1.43, "lengths_Å": {"Si97–N104": 1.79, "N104–Ga89": 2.29, "H99–Ga87": 2.15}, "stiff_vibrations_per_cm": [1333, 1383, 1416, 2082, 2213, 2337, 3029, 3040], "bonded_neighbours_Å": {"Ga87": "N93 1.83, N83 1.90, N81 1.90", "Ga89": "N95 1.85, N83 1.95, N80 1.95, N104 2.29", "Si97": "H98 1.46, H100 1.48, H99 1.50, N104 1.79", "H99": "Si97 1.50", "N104": "C102 1.52, C105 1.53, Si97 1.79, Ga89 2.29"}, "bader_charges_e": {"Ga87": 1.51, "Ga89": 1.57, "Si97": 2.71, "H99": -0.66, "N104": -1.45, "sum over the atoms from the gas": 0.09}, "gap_eV": {"r²SCAN+rVV10": 1.94, "HSE06-D3(BJ)": 2.85}, "dipole_e_Å": 0.71, "other_bonds_since_the_reactants": "Ga89–N104 formed"}, {"state": "the surface after the step", "is": "a minimum", "lengths_Å": {"Si97–N93": 1.73, "N104–Ga87": 2.12, "Si97–N104": 1.86, "N93–Ga87": 1.99}, "stiff_vibrations_per_cm": [1381, 1420, 1839, 2261, 2279, 2918, 2922], "bonded_neighbours_Å": {"Ga87": "N81 1.90, N83 1.90, N93 1.99, N104 2.12", "N93": "Si97 1.73, Ga78 1.97, Ga76 1.97, Ga87 1.99", "Si97": "H100 1.47, H98 1.47, N93 1.73, N104 1.86", "N104": "C105 1.51, C102 1.51, Si97 1.86, Ga87 2.12"}, "bader_charges_e": {"Ga87": 1.62, "N93": -1.89, "Si97": 2.8, "N104": -1.43, "sum over the atoms from the gas": 0.43}, "gap_eV": {"r²SCAN+rVV10": 1.73, "HSE06-D3(BJ)": 2.62}, "band_edges_from_the_vacuum_eV": {"r²SCAN+rVV10": {"highest_filled": -4.51, "lowest_empty": -2.78}, "HSE06-D3(BJ)": {"highest_filled": -5.01, "lowest_empty": -2.39}}, "dipole_e_Å": 0.58, "other_bonds_since_the_reactants": "Ga88–H99 formed, and Si97–H99 parted"}]}, "structures": {"about": "Positions in Å of the reacting groups and the atoms that hold them, with the vacuum along +z. The slab is periodic in its plane, so two bonded atoms may be printed a cell apart. The minima and saddles are r²SCAN+rVV10's.", "the surface before the step": "Ga76 2.80 1.50 14.34; Ga78 5.59 3.02 14.34; N81 4.34 -1.33 14.25; N83 7.13 0.18 14.25; Ga87 5.35 0.14 14.89; Ga88 2.88 4.69 14.89; N93 4.49 1.72 15.15", "the surface after the step": "Ga76 2.74 1.52 14.26; Ga78 5.61 3.08 14.27; N81 4.35 -1.32 14.27; N83 7.11 0.18 14.27; Ga87 5.43 -0.01 15.14; Ga88 2.91 4.62 15.25; N93 4.48 1.73 15.15; Si97 4.42 1.84 16.87; H98 3.08 1.70 17.47; H99 3.26 3.99 16.66; H100 5.25 2.89 17.48; C101 7.59 -0.73 17.82; C102 6.66 0.48 17.85; C103 6.64 1.10 19.25; N104 5.30 0.23 17.24; C105 4.37 -0.78 17.86; C106 4.89 -2.21 17.83; C107 3.88 -0.43 19.27; H108 7.42 -1.37 18.68; H109 7.48 -1.34 16.92; H110 8.63 -0.38 17.86; H111 7.08 1.25 17.19; H112 5.90 1.89 19.35; H113 7.62 1.53 19.44; H114 6.46 0.34 20.02; H115 3.48 -0.72 17.21; H116 5.53 -2.42 18.69; H117 5.46 -2.45 16.93; H118 4.04 -2.90 17.88; H119 3.58 0.62 19.36; H120 3.01 -1.05 19.49; H121 4.64 -0.64 20.02"}, "notes_on_the_results": {"doubts": ["By the surface after the step, Ga88–H99 formed, and Si97–H99 parted too. The equation doesn't show that, and the energies include it."]}, "run_times": ["search for the step's paths with the learned potential PET-MAD and D3(BJ), 2 runs (121 atoms): 7,573 to 9,076 s each on 16 vCPUs (AMD EPYC).", "first guesses at the step's saddles with the learned potential PET-MAD and D3(BJ), 2 runs (121 atoms): 408 to 476 s each on 16 vCPUs (AMD EPYC).", "searches for saddles and their ends with a learned potential, and not DFT, 4 runs (121 atoms): 28 to 328 s each on one shared H100.", "relaxations with a learned potential, and not DFT, 3 runs (121 atoms): 30 to 48 s each on one shared H100.", "checks of the proposed structures with the learned potential PET-MAD and D3(BJ), 3 runs (121 atoms): 26 to 48 s each on 8 vCPUs (AMD EPYC, Intel Xeon).", "r²SCAN+rVV10 relaxation in VASP, with the learned potential PET-MAD choosing the steps, 12 runs (96 to 121 atoms): 424 to 1,703 s each on 32 vCPUs (AMD EPYC, Intel Xeon).", "r²SCAN+rVV10 single point in VASP, after a rough start in RPBE, 12 runs (96 to 121 atoms): 301 to 469 s each on 32 vCPUs (AMD EPYC, Intel Xeon).", "r²SCAN+rVV10 relaxation of a molecule in VASP, with the learned potential PET-MAD choosing the steps (25 atoms): 618 s on 8 vCPUs (Intel Xeon).", "r²SCAN+rVV10 single point of a molecule in VASP, after a rough start in RPBE (25 atoms): 354 s on 8 vCPUs (AMD EPYC).", "r²SCAN+rVV10 search for saddles and their ends in VASP, with the learned potential PET-MAD choosing the steps, 2 runs (121 atoms): 19,715 to 21,781 s each on 32 vCPUs (Intel Xeon).", "search for the lowest product with the learned potential PET-MAD and D3(BJ) (121 atoms): 480 s on 16 vCPUs (AMD EPYC).", "rev-vdW-DF2 single point of a molecule in VASP, after a rough start in RPBE (25 atoms): 179 s on 8 vCPUs (AMD EPYC).", "RPBE single point of a molecule in VASP, after a rough start in RPBE (25 atoms): 101 s on 8 vCPUs (AMD EPYC).", "HSE06-D3(BJ) single point of a molecule in VASP, after a rough start in RPBE (25 atoms): 85 s on 8 vCPUs (AMD EPYC).", "rev-vdW-DF2 single point in VASP, after a rough start in RPBE, 4 runs (96 to 121 atoms): 311 to 398 s each on 16 vCPUs (AMD EPYC, Intel Xeon).", "RPBE single point in VASP, after a rough start in RPBE, 4 runs (96 to 121 atoms): 267 to 351 s each on 16 vCPUs (AMD EPYC, Intel Xeon).", "HSE06-D3(BJ) single point in VASP, after a rough start in RPBE, 4 runs (96 to 121 atoms): 603 to 1,029 s each on 32 vCPUs (AMD EPYC).", "r²SCAN+rVV10 force constants by finite differences in VASP, 4 runs (96 to 121 atoms): 4,358 to 13,903 s each on 32 vCPUs (AMD EPYC, Intel Xeon).", "r²SCAN+rVV10 force constants by finite differences in VASP (25 atoms): 5,791 s on 8 vCPUs (AMD EPYC)."]}